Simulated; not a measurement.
{"formula": "Co2FeSi", "space_group": "Fm-3m", "property": "relaxed structure and ground state", "method": {"name": "rev-vdW-DF2", "program": "VASP 6.6.1", "in_general": "The crystal is relaxed with density functional theory in VASP, a plane-wave PAW code, using rev-vdW-DF2, a nonlocal van der Waals functional, with spin. DFT starts from a learned potential's guess (PET-MAD or PET-OMat) where that lies near the starting structure, and from the starting structure too where the guess goes far. A few collinear magnetic orders are tried wherever a moment survives, and the relaxation keeps the starting symmetry unless such an order lowers it. All this is at 0 K, for perfectly ordered crystals, without zero-point energy, spin–orbit coupling or a Hubbard U. VASP gives the energies, forces and stresses, and our own optimiser moves the atoms and the cell, with the stress corrected for the finite cutoff.", "caveats": ["This functional's exchange is a GGA's, which makes a magnetic insulator's gap far too narrow, or closes it. In our test rev-vdW-DF2 gave NiCl₂ 1.0 eV, where HSE06 gave 4.2."]}, "notes": ["This functional's exchange is a GGA's, which makes a magnetic insulator's gap far too narrow, or closes it. In our test rev-vdW-DF2 gave NiCl₂ 1.0 eV, where HSE06 gave 4.2."], "values": {"volume_Å3_per_atom": 10.94, "density_g_per_cm3": 7.66, "formation_energy_eV_per_atom": -0.333, "band_gap_eV": 0.0, "magnetic_order": "ferromagnetic", "net_spin_moment_μB_per_formula_unit": 5.38, "largest_atomic_spin_moment_μB": 2.73}, "structure": {"cell": {"a": 5.594}, "sites": [["Co", "8c", 0.25, 0.25, 0.25], ["Fe", "4a", 0, 0, 0], ["Si", "4b", 0.5, 0.5, 0.5]], "relaxed_in": "rev-vdW-DF2", "starting_structure": "a calculated one from the Materials Project", "before_relaxation": {"space_group": "Fm-3m", "cell": {"a": 5.599}, "sites": [["Co", "8c", 0.25, 0.25, 0.25], ["Fe", "4a", 0, 0, 0], ["Si", "4b", 0.5, 0.5, 0.5]]}}, "notes_on_the_results": {"notes": ["Relaxed Co₂FeSi: space group Fm-3m, 4 atoms in the primitive cell, 10.94 Å³ per atom, 7.66 g/cm³", "Neighbours: Co has 4 Si at 2.42 Å, 4 Fe at 2.42 Å and 6 Co at 2.80 Å. Fe has 8 Co at 2.42 Å and 6 Si at 2.80 Å. Si has 8 Co at 2.42 Å and 6 Fe at 2.80 Å. The shortest Fe–Fe distance is 3.96 Å and Si–Si 3.96 Å.", "Formation energy: −0.333 eV per atom, from ferromagnetic hcp Co (space group P6_3/mmc), ferromagnetic bcc Fe (space group Im-3m) and Si (space group Fd-3m).", "Magnetism: ferromagnetic, with a net moment of 5.38 μB per formula unit (μ₀M = 1.434 T). The moments within atomic spheres, whose radii are about 0.4 of each atom's shortest bond and so grow with it, are Co 1.34, Fe 2.73 μB.", "This is the lowest state found from nine collinear starts. On the structure relaxed from parallel spins, rougher runs with fewer k-points give the states these energies in meV per Co or Fe atom, by the share of pairs that are opposed: parallel, 0; 1/4 of Co–Fe at 2.42 Å and 1/3 of Co–Co at 2.80 Å (1.0 μB on Co), +75; 1/4 of Co–Fe at 2.42 Å and half of Co–Co at 2.80 Å (0.9 μB on Co), +85. With each relaxed and with the full k-points, the best other state of short period lies 77 meV per Co or Fe atom higher. An order that turns over less often, as with two layers up and two down, or unevenly, as with one spin in four, lies closer to parallel spins, at +65 meV per Co or Fe atom with the full k-points, but isn't counted as the best other state. The list leaves out further states, from +123 up.", "Band gap (rev-vdW-DF2): none, so it is a metal. The density of states at the Fermi level, averaged over about 0.1 eV, is 0.87 per eV per atom. Its spin polarisation is 58%, in favour of the minority spin."]}, "run_times": {"this_calculation": ["VASP, rev-vdW-DF2 single point, 10 runs: from 29 s (4 atoms, 5×5×5 k-mesh, spin-polarised, light settings) to 3.1 min (8 atoms, 500 k-points, spin-polarised) on 16 vCPUs, summing to 14 min.", "VASP, rev-vdW-DF2 single point, 2 runs (16 atoms, spin-polarised): 3.4 min (128 k-points, light settings) and 9.2 min (280 k-points) on 32 vCPUs (AMD EPYC).", "The learned potential PET-OMat, finite-difference Hessian to precondition DFT's relaxation, 6 runs: from 9 s to 12 s (both of those: 4 atoms) on 4 vCPUs (AMD EPYC), summing to 61 s.", "VASP, rev-vdW-DF2 relaxation, 5 runs (spin-polarised): from 95 s (4 atoms, 432 k-points, 3 steps) to 14 min (8 atoms, 216 k-points, 6 steps) on 16 vCPUs (AMD EPYC), summing to 33 min.", "VASP, rev-vdW-DF2 relaxation (16 atoms, 108 k-points, spin-polarised, 6 steps): 19 min on 32 vCPUs (AMD EPYC).", "VASP, rev-vdW-DF2 single point with band energies (4 atoms, 14×14×14 k-mesh, bands at 96 k-points, spin-polarised): 93 s on 16 vCPUs (AMD EPYC).", "Together these used 30 vCPU-hours."]}}